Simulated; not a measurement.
{"formula": "Sc2GeS4", "space_group": "Pnma", "property": "surface energy and band edges", "of": {"face": "(1 0 0)", "termination": "S, with Ge at 0.20 Å beneath it as cut"}, "method": {"name": "r²SCAN on a slab, with HSE06 for the band edges that are marked so", "program": "dft", "known_error": "In our tests on ten faces, ionisation energies were on average 0.4 eV off in HSE06 and 0.8 in r²SCAN, and up to 1.1 and 1.7 too low (MgO), and seven faces' affinities 0.3 and 0.4 eV off on average, and up to 0.9 and 1.2; the surface energy is untested."}, "notes": ["The cut breaks 4.0 Sc–S (2.66 Å) bonds per nm², besides 8.0 Ge–S (3.10 Å) contacts, for the two new faces together.", "The slab is bare and stoichiometric. A learned potential (PET-OMat) chose its cut and starting positions, from which r²SCAN relaxed it, with its middle held. A reconstruction may have been missed.", "The remaining notes are on the crystal's structure and ground state.", "The gap in r²SCAN is typically 20 to 30% too narrow, by our tests."], "caution": "Some of these results are doubtful; see the notes after them.", "values": {"surface_energy_J_per_m2": 0.38, "ionisation_energy_eV": 5.4, "electron_affinity_eV": 4.03, "ionisation_energy_hse06_eV": 5.61, "electron_affinity_hse06_eV": 3.73, "gap_at_face_eV": 1.37, "tensile_surface_stress_averaged_over_directions_N_per_m": -0.2, "outer_atoms_move_out_from_slab_middle_A": {"S": 0.09}}, "structure": {"cell": {"a": 11.869, "b": 3.719, "c": 13.451}, "sites": [["Sc", "4c", 0.0797, 0.25, 0.1195], ["Sc", "4c", 0.0823, 0.25, 0.5863], ["Ge", "4c", 0.3055, 0.25, 0.329], ["S", "4c", 0.0827, 0.25, 0.9255], ["S", "4c", 0.2884, 0.25, 0.6644], ["S", "4c", 0.3784, 0.25, 0.9667], ["S", "4c", 0.4631, 0.25, 0.2204]], "relaxed_in": "r²SCAN", "starting_structure": "a calculated one from the Alexandria database", "slab": {"atoms": 56, "thickness_A": 23.7, "surface_cell": {"a": 3.72, "b": 13.45, "gamma": 90.0}}}, "ground_state": {"method": "r²SCAN", "program": "dft", "energy_above_hull_meV_per_atom": 78, "magnetic_order": "none"}, "notes_on_the_results": {"notes": ["Relaxing forms new Ge–S bonds of 2.35 Å in place of severed ones.", "It moves Ge atoms by up to 1.8 Å, so the values are of a face that has rearranged, and may no longer end as it was cut."]}, "run_times": {"this_property": ["The learned potential PET-OMat, first guess at the structure, which DFT may not use (28 atoms): 17 s on 4 vCPUs (Intel Xeon).", "The learned potential PET-OMat, screening and relaxations of candidate slabs, 5 runs: from 85 s (at most 128 atoms, 1 face) to 9.2 min (at most 128 atoms, 12 faces) on 16 vCPUs, summing to 20 min.", "r²SCAN relaxation in a fixed cell, 8 runs (cell with vacuum): from 20 s (28 atoms, 10 k-points, 6 steps) to 82 s (84 atoms, 6 k-points, 8 steps) on 16 vCPUs (Intel Xeon), summing to 6.1 min.", "r²SCAN single point, 9 runs (28 atoms): from 22 s (4 k-points, cell with vacuum) to 50 s (12 k-points, cell with vacuum) on 4 vCPUs (Intel Xeon), summing to 5.5 min.", "r²SCAN single point, 12 runs: from 16 s (56 atoms, 5 k-points, cell with vacuum) to 7.6 min (84 atoms, 60 k-points, cell with vacuum) on 16 vCPUs (Intel Xeon), summing to 24 min.", "r²SCAN single point with band energies, 4 runs (cell with vacuum): from 67 s (56 atoms, 12 k-points, bands at 21 k-points) to 3.6 min (84 atoms, 16 k-points, bands at 15 k-points) on 16 vCPUs (Intel Xeon), summing to 8.2 min.", "r²SCAN single point with band energies, 2 runs (28 atoms, bands at 1 k-point): 16 s (12 k-points) and 28 s (24 k-points) on 4 vCPUs (Intel Xeon).", "HSE06 single point with band energies (28 atoms, 24 k-points, bands at 1 k-point): 39 s on 32 vCPUs (Intel Xeon).", "HSE06 single point, 4 runs (cell with vacuum): from 51 s (28 atoms, 4 k-points) to 2.9 min (56 atoms, 5 k-points) on 16 vCPUs (Intel Xeon), summing to 6.7 min.", "Together these used 18 vCPU-hours.", "These runs were for 6 cuts of its faces together."]}}